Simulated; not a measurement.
{"formula": "CrSnO4", "space_group": "C2/m", "property": "orbital make-up of the electronic states", "method": {"name": "r²SCAN+U (U = 1 eV on Cr), with Löwdin's projections of the states", "program": "our DFT code", "known_error": "In our tests on eleven compounds of Cr to Ni, VASP's U, which acts on other orbitals than our DFT code's, gave the d states 1 to 9 points more of the valence edge, in one made the lowest empty state another band's, and moved the d states' centre up by up to 0.4 eV and the anion's p down by up to 0.6 in the five where those were compared, while another choice of orbitals often changes a share by 10 to 60% of itself."}, "notes": ["Our DFT code projects the states on free atoms' orbitals, made orthogonal by Löwdin's method, and our own script averages over energy, so counts and shares are approximate.", "A shell's centre is the mean energy of the middle 80% of its filled states, over all its element's atoms, and its marks are the means around their 10% and 90% points. Its count includes its share of the bonds, so a formally empty shell has one too.", "What a shell has below the lowest energy that is counted, as in the 2s bands of N, O and F, is left out, so its count can be short.", "Energies are from the valence-band top, and states are counted down to −12 eV, or −17 for Sn 5s. A shell may have gaps between its marks, so its centre is a mean and needn't be a level. Weight in a distant band can pull a mark far out, and the centre too.", "The U lowers the filled states of the shell that it acts on and raises the empty ones, so these figures depend on its size.", "The shares of the highest filled and the lowest empty state are means over any states that are degenerate with them. Those within 0.3 eV can differ, since a flatter band nearby can outweigh that state.", "The rest of the states lies in shells that aren't named, such as most elements' outer s, or in no orbital, as between the atoms. Most metals' empty p shells aren't projected on, so their neighbours' counts and shares take in part of that weight.", "These states are calculated without spin–orbit coupling, which would split Sn 5p.", "The remaining notes are on the crystal's structure and ground state.", "r²SCAN+U can choose the wrong magnetic order, or give one to a crystal that really has none.", "With a U, an order of the d orbitals can distort a crystal far more than it really does."], "caution": "The crystal's structure or ground state is in some doubt; see the notes after the results.", "structure": {"cell": {"a": 6.552, "b": 6.492, "c": 3.063, "beta": 91.56}, "sites": [["Cr", "2a", 0, 0, 0], ["Sn", "2d", 0, 0.5, 0.5], ["O", "4g", 0, 0.2942, 0], ["O", "4i", 0.1825, 0, 0.4882]], "relaxed_in": "r²SCAN+U (U = 1 eV on Cr)", "starting_structure": "a calculated one, made by putting other elements into a structure from the Materials Project or the Crystallography Open Database and relaxing it with the learned potential PET-OMat"}, "values": {"filled_shells": {"Cr 3d": {"electrons_per_atom": 3.9, "centre_eV": -3.14, "lower_mark_eV": -5.7, "upper_mark_eV": -0.7}, "Sn 5s": {"electrons_per_atom": 0.6, "centre_eV": -7.15, "lower_mark_eV": -7.8, "upper_mark_eV": -4.0}, "Sn 5p": {"electrons_per_atom": 0.8, "centre_eV": -4.64, "lower_mark_eV": -6.1, "upper_mark_eV": -2.2}, "O 2p": {"electrons_per_atom": 4.9, "centre_eV": -3.18, "lower_mark_eV": -6.1, "upper_mark_eV": -1.1}}, "shares_within_0.3_eV_of_the_valence_band_top_percent": {"O 2p": 57, "Cr 3d": 40, "the rest": 3}, "shares_within_0.3_eV_of_the_conduction_band_bottom_percent": {"Cr 3d": 58, "O 2p": 36, "Sn 5p": 2, "the rest": 4}, "shares_of_the_highest_filled_state_percent": {"O 2p": 63, "Cr 3d": 34, "the rest": 2}, "shares_of_the_lowest_empty_state_percent": {"Cr 3d": 66, "O 2p": 27, "Sn 5p": 3, "the rest": 3}, "other_spins_edge_below_the_valence_band_top_eV": 0.48, "other_spins_edge_above_the_conduction_band_bottom_eV": 2.06, "top_and_bottom_have_opposite_spins": false}, "ground_state": {"method": "r²SCAN+U", "program": "our DFT code", "energy_above_hull_meV_per_atom": 80, "magnetic_order": "ferromagnetic"}, "notes_on_the_results": {"notes": ["The remaining notes are on the crystal's structure and ground state.", "The crystal's relaxation began in space group Cmmm with 6 atoms in the primitive cell, and didn't keep that symmetry.", "Another structure of this formula, one from Alexandria in space group P2_1/c, lies 11 meV per atom below the crystal.", "The electrons with a U may settle in several states, and this is the lowest that a search found in this cell.", "In our tests on oxides of tetravalent or pentavalent Cr, so narrow a gap in r²SCAN with a U was typically a quarter of HSE06's. So it may be several times too narrow, though the only one that we could set against measurement was too wide."]}, "run_times": {"this_property": ["Our DFT code, r²SCAN+U single point with density of states (6 atoms, 490 k-points, 2,592-point k-mesh for the density of states, spin-polarised): 25 s on 16 vCPUs (AMD EPYC)."]}}